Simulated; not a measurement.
{"property": "core-level binding energies and their shifts (XPS)", "surface": "amorphous Al₂O₃ with 7.2 OH per nm²", "species": "S (sulfur atom), adsorbed whole. It is bonded to 1 O of the surface. It accepts 2 hydrogen bonds.", "structure_from": "r²SCAN+rVV10 in our DFT code relaxed it, after a search with a learned potential. It's the lowest structure found in which the adsorbate stays whole, but the search also met a lower product of a reaction. In that functional it lies at -1.55 eV from the clean slab and the free adsorbate.", "series": ["Core levels after adsorption of single atoms on amorphous Al₂O₃ with 7.2 OH per nm², changing the element", "Core levels after adsorption of S on hydroxylated amorphous oxides, changing the oxide"], "slab": "The slab was cut from a glass that the learned potential PET-MAD-S 1.6 quenched from the melt, and that r²SCAN+rVV10 relaxed to zero stress. Its lower part is held, and carries three split water molecules. That potential placed the water, and annealed the slab, and r²SCAN+rVV10 then chose among several forms. Here its cell has 36 Al, 61 O, 14 H and S in all, on 1.11 nm², which makes 0.90 of the added species per nm². This is one patch of 1.1 nm² of one glass, whose sites differ from each other and from other patches'. The clean face is metastable, as a rearranged form of a slab of 111 atoms lies about 1.0 eV lower in r²SCAN+rVV10.", "definition": "A binding energy is the energy that takes one electron out of that atom's core shell, with the other electrons relaxed and the nuclei held, as in the main line of an X-ray photoelectron spectrum (XPS). It counts from the clean face's vacuum level, with the substrate's own lines held where they are on the clean face, as spectra are aligned in practice. A measured spectrum counts from the sample's Fermi level, and so lies several eV lower, so it's the distances between the lines here, the substrate's included, that compare with one. A shift is this line less the other, so that a positive one is a higher binding energy. Its initial-state part is the change in the depth of the shell's Kohn–Sham level without a hole, and its final-state part is the rest, which is negative where the hole is better screened. Satellites, multiplets and vibrations are left out.", "method": "Plane-wave PAW DFT in VASP 6.6.1, in r²SCAN, HSE06 and PBEsol, all on that one structure, with a cutoff of 450 eV, real-space projectors, Gaussian smearing of 0.05 eV, the Γ point, and the Coulomb kernel cut off across the vacuum. The PAW files are Al_GW, O, H and S_GW. Each energy is the difference of two self-consistent total energies, with and without the hole (ΔSCF). The hole is spherical and has no spin, and the rest of the core is frozen. The runs have no spin. The electron leaves the slab. Our own classical correction turns the thin slab, with a hole in every cell, into a thick solid with one hole. It treats the hole as a charge in a layered dielectric (after Komsa and Pasquarello, Phys. Rev. Lett. 110, 095505, 2013), whose permittivity is the slab's own answer to a field in r²SCAN. With a hole the bands' fillings are held, with few or no empty bands, so VASP's warnings of too few bands and of their order are expected. The energy is minimised until a step gains under 3 meV, or for at most 16 steps (twice, if those still gain over 30), in PBEsol from the ground state's orbitals, and then in each other functional from the last one's. That aims at the state which grows out of the ground state, though where the hole pulls an empty level down, electrons can drift into it. Charges are Bader's, from critic2, and count the hole's own. They're only a rough guide to a shift, since a hole makes its atom's basin swell, and the border between two atoms of one element moves easily. So a species' gain of Bader electrons overstates what the hole draws from the slab, most of all where its atom is bonded to the surface. A bond here is a distance within about 0.4 Å of the sum of two covalent radii.", "scale": "The calculation gives only differences, so each functional is made to match one measured line of each element, which no shift depends on: S 2p3/2 at 170.2 eV in H2S gas (as given by Jolly, 1980); O 1s at 539.9 eV in H2O gas (as given by Ozaki et al., 2016); Al 2p3/2 at 72.7 eV from the Fermi level in aluminium (as given by Preobrajenski et al., 2021), with HSE06 made to match r²SCAN on AlCl3 gas instead. ", "known_errors": "Our lab check was on OH, water and small molecules on oxides, half of them on TiO₂. r²SCAN missed 14 measured shifts between two lines of one element in one sample by 0.30 eV on average, or 11% of their mean size (HSE06 by 0.31 eV and PBEsol by 0.29 eV), and by 1.1 at most, and had the right sign in 14 of the 14 of 0.2 eV or more. It missed 4 distances between lines of unlike elements by 0.34 eV on average, or 0.16% (HSE06 by 0.26 eV and PBEsol by 0.53 eV), and by 0.5 at most. That met our own marks. It had no case like this one, with such a species on this sort of substrate, so these values' errors may be larger. The scale of Al is set in a metallic crystal, and carries over to other materials less well. On such scales r²SCAN's binding energies of gases were off from measurements by -0.1 to +0.1 eV for Sn, -1.2 to -0.3 eV for Ti, -1.1 to -0.3 eV for Cr, +0.3 to +0.4 eV for Fe and +0.2 to +0.9 eV for Co (at most 0.3%), and no other element was tested. A distance between such a line and another element's has that error too, and shifts between like compounds should be surer. On the molecules by which we chose the PAW files, r²SCAN's shifts differed on average from those of all-electron PySCF, whose whole core relaxes, by 0.29 eV for S (6%; 6 molecules; 0.05 eV in the final-state part alone), 0.03 eV for O (2%; 8 molecules; 0.05 eV in the final-state part alone) and 0.15 eV for Al (6%; 6 molecules; 0.09 eV in the final-state part alone). In tests on a few insulators and semiconductors, a line moved by 0.03 eV on average and 0.16 at most with the holes twice as far apart, at the same coverage (21 holes, in PBEsol); by 0.03 eV on average and 0.10 at most with a thicker slab (9 holes, in PBEsol); by 0.01 eV on average and 0.08 at most with a finer k-mesh (15 holes, in PBEsol); by 0.03 eV on average and 0.13 at most with a cutoff of 600 eV and exact projectors (9 holes, in r²SCAN). Between our thin slabs of one compound, the distance of the substrate's own lines from each other varies by up to about 0.4 eV (0.7 in SrTiO₃). No shift of a surface species from a free molecule was checked against measurements, and such a one also has the error of the face's vacuum level. The lines are for this coverage, and include the field of the species in the other cells. In three PBEsol tests outside metals, a quarter of the coverage moved a line by 0.14 to 0.37 eV, or 14 to 27% of the species' change to the vacuum level. A line also depends on its structure: bonds 0.02 Å shorter moved one molecule's Hf 4f by 0.22 eV.", "substrate": {"about": "Its own lines are of a hole on one atom near the clean slab's middle, which is only 5 Å under its outermost atoms, moved by their initial-state shifts to the mean of that element's atoms there.", "binding_energy_eV": {"Al 2p3/2": {"r²SCAN": 79.2, "HSE06": 79.16, "PBEsol": 78.93}, "O 1s": {"r²SCAN": 536.03, "HSE06": 535.99, "PBEsol": 536.04}}, "standard_deviation_of_those_atoms'_levels_in_r²SCAN_eV": {"Al": 0.38, "O": 0.44}, "electronic_permittivity_in_the_slab's_middle_in_r²SCAN": 2.8, "change_of_the_vacuum_level_from_the_clean_face's_in_r²SCAN_eV": 0.39}, "lines": [{"line": "S 2p3/2", "atom": "S1", "which_is": "S, bonded to O of the surface", "atoms_like_it_with_itself": 1, "bond_lengths_ang": {"surface O": [1.81]}, "hydrogen_bonds": ["accepted from O, 2.23 Å from the H", "accepted from O, 2.10 Å from the H"], "height_over_the_clean_face's_outermost_heavy_atom_ang": 0.0, "doubt": "Its energy was slow to settle, probably as electrons drifted into a level that the hole pulls down. So every functional's value may include some or all of that transfer, and a measured line may be split, or lie higher. ", "binding_energy_eV": {"r²SCAN": 167.48, "HSE06": 167.59, "PBEsol": 167.51}, "shifts": [{"from": "free H2S's S bonded to 2 H", "eV": {"r²SCAN": -2.72, "HSE06": -2.61, "PBEsol": -2.69}, "initial-state_part_in_r²SCAN_eV": -0.75, "final-state_part_in_r²SCAN_eV": -1.97}], "in_r²SCAN": {"bader_charge_without_and_with_the_hole_e": [-0.18, 0.22], "species'_gain_of_bader_electrons_with_the_hole": 0.59, "correction_for_the_hole's_images_already_included_eV": 2.88}}, {"line": "O 1s", "atom": "O2", "which_is": "surface O bonded to H and Al, and to S of the species", "atoms_like_it_with_itself": 1, "bond_lengths_ang": {"H": [0.96], "Al": [1.94], "species S": [1.81]}, "height_over_the_clean_face's_outermost_heavy_atom_ang": -0.5, "binding_energy_eV": {"r²SCAN": 538.79, "HSE06": 538.69, "PBEsol": 538.76}, "shifts": [{"from": "the substrate's own line", "eV": {"r²SCAN": 2.76, "HSE06": 2.7, "PBEsol": 2.72}, "initial-state_part_in_r²SCAN_eV": 2.32, "final-state_part_in_r²SCAN_eV": 0.44}], "in_r²SCAN": {"bader_charge_without_and_with_the_hole_e": [-1.21, -0.79], "correction_for_the_hole's_images_already_included_eV": 2.88}}], "agreement_of_the_functionals": {"shifts_whose_sign_they_agree_on": 2, "shifts_whose_sign_they_disagree_on": 0, "their_mean_span": "0.08 eV, or 3% of the shifts' mean size"}, "clean_face's_top_atoms'_binding_energies_in_r²SCAN_eV": ["O bonded to H and 2 Al, 1.3 Å deep: 537.32", "O bonded to H and 2 Al, 2.4 Å deep: 537.54", "O bonded to H and Al, 0.0 Å deep: 536.31", "O bonded to H and Al, 0.5 Å deep: 537.19", "O bonded to H and 3 Al, 2.9 Å deep: 537.35", "O bonded to 3 Al, 2.8 Å deep: 535.97", "O bonded to 3 Al, 2.8 Å deep: 536.76", "O bonded to 2 Al, 2.5 Å deep: 535.84"], "structure": {"about": "In Å, with z along the outward normal. The atoms with lines are numbered, and the rest of the species and the slab's nearest atoms follow.", "cell_ang": [[10.363, 0.0, 0.0], [-0.074, 10.699, 0.0], [0.0, 0.0, 22.0]], "atoms": ["S1 0.00 0.00 0.00", "O2 0.97 -1.42 -0.55", "H 0.66 -2.18 -0.04", "Al 0.74 -1.53 -2.47", "H 1.29 0.52 -1.57", "H -1.27 -1.14 -1.43", "O 1.66 0.12 -2.41", "O -1.08 -1.81 -2.14", "O 1.42 -3.27 -2.43", "H -3.22 -0.26 0.04"]}, "run_times": ["the ground state of a slab in VASP, in PBEsol and then r²SCAN and then HSE06, with its answer to a field (112 atoms): 582 s on 16 vCPUs (AMD EPYC).", "a core hole of a slab in VASP, in PBEsol and then r²SCAN and then HSE06, 2 runs (112 atoms): 423 to 589 s each on 16 vCPUs (AMD EPYC, Intel Xeon)."]}